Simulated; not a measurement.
{"formula": "Sr2Pd4Sb3As", "space_group": "P-4m2", "property": "Mössbauer parameters", "of": {"nucleus": "121Sb"}, "method": {"name": "r²SCAN", "program": "dft", "known_error": "In our tests its isomer shifts missed 16 measured ones by 0.5 mm/s on average, and its quadrupole couplings missed 83 measured ones of various elements, three of them Sb's, by 10% in the median."}, "notes": ["The parameters are for atoms at rest. Velocities are for the γ ray of 37.13 keV. The coupling is eQVzz, for the ground level's tabulated quadrupole moment Q of −543 mb (Stone, IAEA, INDC(NDS)-0833, 2021). A site's number counts its element's sites in the structure's order.", "The isomer shift is against InSb, from the density at the nucleus by a straight line that is fitted to the measured shifts of 16 sites. In our tests that line put InSb itself at +0.47 mm/s, and not at zero. How well it ranks similar crystals hasn't been tested.", "Spin–orbit coupling is left out, which can move the gradients at and beside Sb. In our tests it moved some heavy elements' by next to nothing, and Bi's in Bi₂Se₃ by over half."], "structure": {"cell": {"a": 4.637, "c": 10.539}, "sites": [["Sr", "2g", 0, 0.5, 0.2516], ["Pd", "1a", 0, 0, 0], ["Pd", "1b", 0.5, 0.5, 0], ["Pd", "2g", 0, 0.5, 0.6191], ["Sb", "1c", 0.5, 0.5, 0.5], ["Sb", "2g", 0, 0.5, 0.8698], ["As", "1d", 0, 0, 0.5]], "relaxed_in": "r²SCAN", "starting_structure": "a calculated one from the Alexandria database"}, "values": {"sites": {"Sb1": {"isomer_shift_mm_per_s": -0.27, "quadrupole_coupling_mm_per_s": 8.01, "Vzz_1e21_V_per_m2": -18.3, "asymmetry": 0, "Vzz_axis": "along c"}, "Sb2": {"isomer_shift_mm_per_s": 1.31, "quadrupole_coupling_mm_per_s": -1.75, "Vzz_1e21_V_per_m2": 3.98, "asymmetry": 0.3, "Vzz_axis": "along c (towards a neighbouring Pd)"}}, "mean_isomer_shift_mm_per_s": 0.78}, "ground_state": {"method": "r²SCAN", "program": "dft", "energy_above_hull_meV_per_atom": 12, "magnetic_order": "none"}, "notes_on_the_results": {"notes": ["By Löwdin's projections, Sb1's valence shell holds 1.58 s and 3.37 p electrons, of which the p orbital along the axis of Vzz holds 1.27 electrons, and the two across it 1.05 each on average; Sb2's valence shell holds 1.51 s and 3.55 p electrons, of which the p orbital along the axis of Vzz holds 1.14 electrons, and the two across it 1.21 each on average. These counts move charge from anions to cations, so they compare only between sites with like neighbours, and to about 0.03 electron. In our tests such counts followed large changes of a gradient, but not always those of about 10%. In a few test crystals an s electron was worth about −19 mm/s of shift, and a p electron +1."]}, "run_times": {"this_property": ["r²SCAN single point with electric field gradients (10 atoms, 1,690 k-points): 33 s on 16 vCPUs (AMD EPYC).", "r²SCAN single point with electric field gradients (10 atoms, 784 k-points): 61 s on 4 vCPUs (AMD EPYC).", "r²SCAN single point (10 atoms, 384 k-points): 44 s on 4 vCPUs (AMD EPYC).", "Together these used 16 vCPU-minutes."]}}